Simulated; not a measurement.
{"formula": "V2Te2O9", "space_group": "P2_1/c", "property": "point defect", "of": {"defect": "interstitial Te"}, "method": {"name": "HSE06 supercell at one k-point, with the atoms held where r²SCAN left them after a search in PBEsol, and corrected for its size", "program": "VASP 6.6.1, with our DFT code for the band gap and the permittivities, and pydefect 0.10.1 for the correction"}, "notes": ["Charges from +4 to −2 were calculated, in a supercell of 104 atoms whose images lie 12.0 Å apart. There, at one mean-value k-point, away from Γ, VASP relaxed 27 defect structures with PBEsol, and then, with r²SCAN, the best at each charge that the defect held. A relaxation stops, often at its first step in the second functional, once it is predicted to gain under 4 meV more in the first or 8 meV in the second, and that gain is counted. One that runs out of steps may have up to 50 meV left. The size correction (after Kumagai and Oba) uses a static permittivity of 14 to 22 by axis.", "VASP then ran HSE06 on six of the defect's structures and on the perfect cell, with the atoms held. Those are the states that were stable in r²SCAN or might become so, and the hybrid hasn't tested any other charge. The valence-band top is the perfect cell's highest level, moved by r²SCAN's step from its k-point to the true top, and the gap of 3.2 eV is HSE06's by our DFT code. These values leave out spin–orbit coupling, which hardly changes the ground state's gap.", "The search stops at a charge of +4, though the defect has more electrons to lose. So a level may be missing where the Fermi level is low.", "Each charge's spin was chosen at a k-point that splits degenerate levels, and in PBEsol unless another came close there, so a higher one may be the true one. Only its likeliest places were calculated, so a lower one may have been missed. Only the nearest neighbours are listed, so longer bonds may be left out.", "In such a compound of V, HSE06's gap may be too wide as well as too narrow, and the levels' depths err with it.", "The remaining notes are on the crystal's structure and ground state.", "In our tests on thirteen oxides of pentavalent V, the gap in r²SCAN was from 13% narrower than the measured one to 30% wider, and more often wider."], "caution": "Some of these results are doubtful; see the notes after them.", "structure": {"cell": {"a": 7.23, "b": 9.583, "c": 10.112, "beta": 93.96}, "sites": [["V", "4e", -0.0012, 0.249, 0.0397], ["V", "4e", 0.2915, 0.537, 0.2645], ["Te", "4e", 0.1377, 0.0205, 0.2881], ["Te", "4e", 0.4565, 0.2207, 0.5623], ["O", "4e", 0.0727, 0.6378, 0.57], ["O", "4e", 0.0611, 0.6394, 0.3058], ["O", "4e", 0.0951, 0.0601, 0.6739], ["O", "4e", 0.1695, 0.1512, 0.4292], ["O", "4e", 0.1906, 0.6417, 0.9498], ["O", "4e", 0.2435, 0.1963, 0.125], ["O", "4e", 0.3472, 0.0422, 0.8983], ["O", "4e", 0.4081, 0.7024, 0.2802], ["O", "4e", 0.4452, 0.0418, 0.6433]], "relaxed_in": "r²SCAN", "starting_structure": "a measured one from the Crystallography Open Database"}, "values": {"host_band_gap_eV": 3.23, "stable_charges": null, "transition_levels": [{"charges": "+4/+3", "above_valence_band_eV": 1.59, "below_conduction_band_eV": 1.64}, {"charges": "+3/-1", "above_valence_band_eV": null, "below_conduction_band_eV": null}]}, "ground_state": {"method": "r²SCAN", "program": "our DFT code", "energy_above_hull_meV_per_atom": 0, "magnetic_order": "none"}, "notes_on_the_results": {"notes": ["The study in r²SCAN has these doubts. At a charge of −1, but for the move of the conduction-band bottom to HSE06's, electrons are bound hardly more deeply than in the perfect crystal, if at all, and may lie on the host. So that charge isn't counted. The closed shell at a charge of +2 came out unstable beside a stable open one, from whose structure it wasn't started. So a lower form or spin of it may have been missed, and its energy and levels aren't settled. Whether a charge more negative than 0 is stable isn't known, since that turns on an energy that this method can't give. The hybrid ran only on its structures, so a level beside a charge of +2 and −1 isn't settled here either.", "As the Fermi level rises through the gap, the defect's charge seems to go from +4 to +3, then −1. (+4/+3) lies 1.59 eV above the valence-band top and 1.64 eV below the conduction-band bottom. (+3/−1) isn't settled, and came out 2.14 eV above the valence-band top and 1.09 eV below the conduction-band bottom. It takes more than one electron at once (negative U), and there the charge +2 lies 0.99 eV higher, +1 lies 0.42 eV higher and 0 lies 0.03 eV higher.", "Counting from the valence-band top, the study from r²SCAN's energies, in the same gap, has (+4/+3) at 1.88 eV; (+3/0) at 2.28 eV; (0/−1) at 2.40 eV. Not all of that study's levels are settled.", "At a charge of +4, it has 4 O at 1.88 to 2.18 Å. At a charge of +3, with one unpaired electron and 86% of the atoms' spin on one V, it has 4 O at 1.86 to 2.13 Å. At a charge of −1, with three unpaired electrons and 88% of the atoms' spin on three V, it has 3 O at 1.95 to 2.34 Å.", "At a charge of +3, HSE06 leaves a force of 1.9 eV/Å, net of any in the perfect cell, on an atom, so that state might gain up to some tenths of an eV by relaxing."], "on_the_method": {"known_error": "This sort of defect wasn't checked systematically, but donors' levels deeper than 0.1 eV were 0.3 eV from measured ones on average, and anion vacancies' 0.5 eV."}}, "run_times": {"this_property": ["Our DFT code, r²SCAN single point (52 atoms, 16 k-points): 13 s on 16 vCPUs (AMD EPYC).", "Our DFT code, HSE06 single point with band energies (52 atoms, 16 k-points, bands at 3 k-points): 6.9 min on 32 vCPUs (AMD EPYC).", "Our DFT code, r²SCAN single point with band energies (52 atoms, 36 k-points, bands at 4 k-points): 22 s on 16 vCPUs (AMD EPYC).", "Our DFT code, r²SCAN DFPT Γ-point phonons, permittivity and Born charges with their ground state (52 atoms, 24 k-points, further k-points of its own for the field's response): 5.8 min on 16 vCPUs (AMD EPYC).", "pydefect, finite-size charge corrections, 31 runs: 2 to 3 s each on 4 vCPUs, summing to 72 s.", "Its runs, timed or not, include those on the perfect crystal, and the semilocal search for the defect's structures."]}}